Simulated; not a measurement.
{"formula": "Co2GaSe4", "space_group": "Fd-3m", "property": "magnetic ground state among collinear orders", "method": {"name": "r²SCAN", "program": "dft", "known_error": "On metals of V to Ni other than oxides and halides in our tests, it told rightly whether a magnet has a net moment or is an antiferromagnet in 82 of 96, made strong magnets' net moments 14% too large on average, and gave moments to 13 of 22 that have no magnetic order. Its competing phases and elements may have used any of our builds. Put on one zero, their energies agreed within 0.13 meV per atom in nine of ten, but about one magnetic run in fifty ended in another state."}, "notes": ["The moments are spins alone, and a site's is that within a sphere whose radius is about 0.4 of its atom's shortest bond.", "The polarisation is averaged over about 0.1 eV.", "Without a U, r²SCAN can turn an insulating sulfide or selenide with moments into a metal, as r²SCAN did GaV₄S₈ in our tests, though most such metals had no gap in HSE06 either.", "r²SCAN can give a metal moments that are too large, or that the real one lacks, and can choose the wrong order."], "caution": "Some of these results are doubtful; see the notes after them.", "values": {"magnetic_order": "ferromagnetic", "kind_of_order_is_decided_in_this_method": true, "net_moment_μB_per_formula_unit": 1.0, "magnetisation_T": 0.088, "site_moments_μB": {"Co": 0.64, "Ga": 0.03, "Se": -0.06}, "spin_polarisation_at_fermi_level_percent": 100, "whole_band_gap_of_the_insulating_spin_eV": 0.93, "list_of_orders": [{"order": "parallel spins", "energy_meV_per_magnetic_atom": 0}, {"order": "spins opposed in 2/3 of the Co–Co pairs at 3.61 Å and 2/3 at 6.25 Å", "energy_meV_per_magnetic_atom": 28}, {"order": "spins opposed in 1/4 of the Co–Co pairs at 3.61 Å and half at 6.25 Å", "energy_meV_per_magnetic_atom": 44}, {"order": "spins opposed in 1/3 of the Co–Co pairs at 3.61 Å and 2/3 at 6.25 Å", "energy_meV_per_magnetic_atom": 48}]}, "structure": {"origin_choice": 2, "cell": {"a": 10.204}, "sites": [["Co", "16c", 0, 0, 0], ["Ga", "8b", 0.375, 0.375, 0.375], ["Se", "32e", 0.2358, 0.2358, 0.2358]], "relaxed_in": "r²SCAN", "starting_structure": "a calculated one from the Alexandria database"}, "ground_state": {"method": "r²SCAN", "program": "dft", "energy_above_hull_meV_per_atom": 55}, "notes_on_the_results": {"notes": ["By their coarse meshes of k-points, the list's energies can be several meV off.", "This is the lowest state found from ten collinear starts. The list's distances and energies, per Co, are from rougher runs with fewer k-points, on the structure relaxed from parallel spins. With the two compared states relaxed and with the full k-points, the best other state lies 26 meV per Co higher. The list leaves out further states, from +70 up.", "It is a half-metal, with its gap in the minority spin."]}}